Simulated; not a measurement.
{"formula": "LiIrGe", "space_group": "P4/nmm", "property": "electric field gradients and quadrupole couplings", "method": {"name": "r²SCAN", "program": "dft", "known_error": "These runs use's own PAW data, which differ from the ground state's."}, "notes": ["The gradients are for atoms at rest. Vzz is the tensor's principal value of largest size. A coupling is the size of eQVzz/h, for the isotope's tabulated quadrupole moment Q (Stone, IAEA, INDC(NDS)-0833, 2021).", "Spin–orbit coupling is left out, which can move the gradients at and beside Ir. In our tests it moved some heavy elements' by next to nothing, and Bi's in Bi₂Se₃ by over half."], "caution": "Some of these results are doubtful; see the notes after them.", "structure": {"origin_choice": 2, "cell": {"a": 4.045, "c": 6.145}, "sites": [["Li", "2c", 0.25, 0.25, 0.3234], ["Ir", "2a", 0.75, 0.25, 0], ["Ge", "2c", 0.25, 0.25, 0.7704]], "relaxed_in": "r²SCAN", "starting_structure": "a calculated one from the Alexandria database"}, "values": {"sites": {"Li": {"Vzz_1e21_V_per_m2": -0.1, "asymmetry": 0.0, "isotope": "7Li", "quadrupole_coupling_size_MHz": 0.101, "highest_NQR_line_MHz": 0.05}, "Ir": {"Vzz_1e21_V_per_m2": 23.3, "asymmetry": 0.0, "Vzz_axis": "along c", "isotope": "191Ir", "quadrupole_coupling_size_MHz": 459, "highest_NQR_line_MHz": 229}, "Ge": {"Vzz_1e21_V_per_m2": -3.82, "asymmetry": 0.0, "isotope": "73Ge", "quadrupole_coupling_size_MHz": 18.1, "highest_NQR_line_MHz": 3.02}}}, "ground_state": {"method": "r²SCAN", "program": "dft", "energy_above_hull_meV_per_atom": 0, "magnetic_order": "none"}, "notes_on_the_results": {"notes": ["By Löwdin's projections in the DFT code, Ir's d orbitals hold 8.17 electrons, and dxy + dx²−y² − (dxz + dyz)/2 − dz² is −0.21, with z along the axis of Vzz. These counts move charge from anions to cations, so they compare only between sites with like neighbours, and to about 0.03 electron. A positive imbalance makes Vzz more positive, but uneven p orbitals, which aren't counted, often outweigh it.", "The gradient at Ir is less sure than the known error says.", "At Li and Ge, a coarser mesh of k-points may change the gradient by up to a quarter, or by 0.04 × 10²¹ V/m² where it is small."]}, "run_times": {"this_property": ["r²SCAN single point with electric field gradients (6 atoms, 3,920 k-points): 26 s on 4 vCPUs (Intel Xeon).", "r²SCAN single point with electric field gradients on a coarser k-mesh as a check (6 atoms, 1,792 k-points): 19 s on 4 vCPUs (Intel Xeon).", "r²SCAN single point (6 atoms, 864 k-points): 14 s on 4 vCPUs (Intel Xeon).", "Together these used 3.9 vCPU-minutes."]}}